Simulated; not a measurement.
{"title": "On HfF₄(100) with one added HfF₄ unit, BCl₃ hands one Cl to one Hf atom, and leaves with one of the surface's halogen atoms", "sort": "barrier of a ligand exchange", "process": "A model of a step in thermal atomic layer etching. Materials and reagents are varied systematically, so this pair needn't be a known or workable etch.", "equation": "F* + BCl₃ → Cl* + BFCl₂", "notation": "A star marks what is bound to the surface. Each gas is the one written molecule, though some would condense or form dimers, as those of Al and Ga do strongly.", "surface": "HfF₄(100) with one added HfF₄ unit. The reacting atom is the added Hf. It starts with 6 F as neighbours, of which 2 F are terminal. Only paths that hand the ligand to that atom were searched. A deeper search found a form 0.09 eV lower in r²SCAN+rVV10, from which no path was sought.", "series": [{"series": "On fluorides and fluorinated surfaces, BCl₃ hands one Cl to a metal atom, and leaves with one of the surface's halogen atoms", "what_changes": "the surface", "here": "HfF₄(100) with one added HfF₄ unit"}, {"series": "On surfaces of HfF₄, BCl₃ hands one Cl to a metal atom, and leaves with one of the surface's halogen atoms", "what_changes": "the face or the site", "here": "HfF₄(100) with one added HfF₄ unit"}, {"series": "On HfF₄(100) with one added HfF₄ unit, a reagent hands one Cl to one Hf atom, and leaves with one of the surface's halogen atoms", "what_changes": "the reagent", "here": "BCl₃"}, {"series": "On HfF₄(100) with one added HfF₄ unit, MCl₃ hands one Cl to one Hf atom, and leaves with one of the surface's halogen atoms", "what_changes": "the central atom M", "here": "B"}, {"series": "On HfF₄(100) with one added HfF₄ unit, a compound of B hands one Cl to one Hf atom, and leaves with one of the surface's halogen atoms", "what_changes": "the ligands that stay", "here": "BCl₃"}, {"series": "On HfF₄(100) with one added HfF₄ unit, BCl₃ hands one Cl after another to one Hf atom", "what_changes": "the number that the atom has already", "here": 0}, {"series": "On HfF₄(100) with one added HfF₄ unit, BL₃ hands one L to one Hf atom, and leaves with one of the surface's halogen atoms", "what_changes": "the ligand L", "here": "Cl"}], "method": {"slab": "The slab was cut from the crystal, at r²SCAN+rVV10's lattice, as a stoichiometric and nonpolar one whose ending the learned potential PET-MAD chose. Both its sides were relaxed in r²SCAN+rVV10 before its lowest atoms were held. One formula unit was then put on top, in the lowest place that the potential found, as a model of a rough surface. A search with that potential then led to a lower form of its top, which DFT confirmed and relaxed. For this record DFT relaxed all but the 54 held atoms of the slab's 165 (Hf₃₃F₁₃₂), in a periodic cell of 12.51 by 12.51 Å at 104° (1.52 nm²) that is 30 Å high.", "dft": "Plane-wave PAW DFT, with a cutoff of 570 eV (around which the plane waves fade out), the Γ point alone, Gaussian smearing of 0.02 eV and a dipole correction. Each gas is one molecule in a box, at the same cutoff. Structures were converged on r²SCAN+rVV10's own forces, to 0.03 eV/Å unless a doubt says otherwise, by our optimiser, in which a learned potential only chooses the next point. Each energy is then a single point with a search for lower electronic states, magnetic ones included. The values in HSE06-D3(BJ), rev-vdW-DF2, RPBE and ωB97M-V are such single points on r²SCAN+rVV10's structures, and not those methods' own minima or saddles. RPBE has no dispersion term, so can put a state that dispersion binds, as it does a large adsorbed molecule, far too high.", "search": "Paths were searched with the potential PET-MAD (PET-MAD-S 1.6, learned from r²SCAN without spin), with D3(BJ) added. From 42 choices of reacting atoms it relaxed 224 poses with the bonds half made, tried to climb from 35 of them to saddles, and drove the bonds from 20 other starts, and found 46 paths, repeats included. The choices were of these sorts: B goes to a terminal F of the same Hf atom; B goes to a terminal F that isn't bonded to that Hf atom; B goes to a bridging F of the same Hf atom; B goes to a bridging F that isn't bonded to that Hf atom. 4 of the lowest paths were then tried in the DFT run that gave the path that was first chosen. Each saddle has a negative curvature in DFT, and was followed down on both sides. A lower path, or another reaction altogether, may exist. Any barrier between the gas and the path's start wasn't searched for in DFT. Where a path's products lie above its saddle, it was ranked mostly by their energy in the potential. The chosen path began with the reagent's centre already on the anion, so DFT also sought the way there, by drawing that bond apart. The given path starts with the steps that it found. The potential also searched for deeper bound states, from about 30 starts in which the ligand had already passed.", "zero_point_terms": "They are harmonic, from the vibrations of 11 atoms at and around the reacting bonds, with all the others held.", "warnings": "The optimiser's points go through the program's interface for dynamics, which can warn of a trajectory's energy whenever the search jumps to an unrelated structure. A real change of electronic state at a given structure shows against its single point, and is then listed as a doubt."}, "known_errors": ["This sort missed our check against the temperatures at which chlorosilanes begin to exchange Cl for F on fluoride powders, which tests only an order. Over 14 cases, the path's highest point over the free reagent in r²SCAN+rVV10 put 16 of 22 like pairs (73%) in the measured order, where the mark was 75% and chance gives 50%. No other reagent or sort of surface was tested. Si(CH₃)₄, which doesn't react, lay above SiCl₄ on 5 of the 5 fluorides that have both values, where the mark was 5 of 6. No single step's measured barrier was found.", "A search with twice the effort and another seed led DFT to a highest saddle or a product over 0.1 eV lower in 8 of 28 repeated cases (by up to 1.19 eV), and to another sort of outcome in 3. On bare oxides alone, it found a lower one in 4 of 7. A finer k-mesh changed 14 cases' energies by 0.003 eV on average (0.4% of their mean size), and by at most 0.01.", "Molecules and crystals passed our check of the changes between like cases, against measured or tabulated enthalpies, which include the vibrations that these energies lack. r²SCAN+rVV10's mean errors, with their shares of the enthalpies' mean size, were 0.17 eV (5%) for 19 sublimations of halides, 0.10 eV (9%) for 13 gaseous dimers and adducts, 0.31 eV (33%) for 9 gas reactions that each exchange two to four F for Cl (half of it from InF₃ alone) and 0.33 eV (35%) for 4 reactions that form gaseous acetylacetonates. In the first two groups its values mostly lie above the enthalpies. On r²SCAN+rVV10's structures the four shares were 4, 8, 50 and 52% in HSE06-D3(BJ); 11, 10, 39 and 46% in rev-vdW-DF2; 43, 42, 41 and 53% in RPBE; 4, 5, 35 and 24% in ωB97M-V.", "Energies are electronic ones, extrapolated to no smearing, with no zero-point, thermal or entropy terms and no spin–orbit coupling. They hold for this slab and coverage, and the slab's size wasn't varied for this case."], "reacting_bonds": {"site_and_mechanism": "B goes to a terminal F of the same Hf atom", "bonds_to_form": ["Cl169–Hf161", "B166–F162"], "bonds_to_break": ["B166–Cl169"], "bonds_free_to_break_or_stay": ["F162–Hf161"]}, "outcome": "Two saddles were found on the path. This path's largest rise is from intermediate 1 to the products apart. Off this path, a larger rise is the leaving molecule's desorption (with any later settling of the surface), after the exchange, from the most strongly bound state that a separate search found. ", "values": [{"quantity": "barrier", "definition": "The energy of saddle 2 less that of intermediate 1. It's the path's largest rise from a minimum to a later saddle. Each method takes its own largest such value, among the sound states that it calculated, so in RPBE it's from the path's start to saddle 1.", "eV": {"r²SCAN+rVV10": 0.32, "HSE06-D3(BJ)": 0.22, "rev-vdW-DF2": 0.19, "RPBE": 0.1, "ωB97M-V": 0.34}, "agreement": "The slab's 4 methods with dispersion span 0.15 eV, or 47% of r²SCAN+rVV10's value.", "zero_point_term_to_add_eV": {"r²SCAN+rVV10": -0.03}}, {"quantity": "saddle's energy from the gas", "definition": "The energy of saddle 1 less that of the reactants apart. It's negative where the saddle lies below the gas's level.", "eV": {"r²SCAN+rVV10": -0.39, "HSE06-D3(BJ)": -0.36, "rev-vdW-DF2": -0.2, "RPBE": 0.51, "ωB97M-V": -0.36}, "agreement": "The slab's 4 methods with dispersion agree on the sign, and span 0.19 eV, or 49% of r²SCAN+rVV10's value. RPBE, without dispersion, has the opposite sign to r²SCAN+rVV10.", "zero_point_term_to_add_eV": {"r²SCAN+rVV10": 0.02}}, {"quantity": "reverse barrier", "definition": "The energy of saddle 1 less that of intermediate 1. It's the largest such rise on the way back from the path's end. Each method takes its own largest such value, among the sound states that it calculated, so in RPBE it's from the path's end to saddle 1.", "eV": {"r²SCAN+rVV10": 0.56, "HSE06-D3(BJ)": 0.47, "rev-vdW-DF2": 0.37, "RPBE": 0.3, "ωB97M-V": 0.58}, "agreement": "The slab's 4 methods with dispersion span 0.21 eV, or 37% of r²SCAN+rVV10's value.", "zero_point_term_to_add_eV": {"r²SCAN+rVV10": -0.05}}, {"quantity": "largest rise", "definition": "Each method's own largest rise from one state to a later one, between the reactants and the products, among the path's states that it calculated. In r²SCAN+rVV10 it's from intermediate 1 to the products apart.", "eV": {"r²SCAN+rVV10": 0.61, "HSE06-D3(BJ)": 0.46, "rev-vdW-DF2": 0.3, "RPBE": 0.72, "ωB97M-V": 0.58}, "agreement": "The slab's 4 methods with dispersion span 0.31 eV, or 51% of r²SCAN+rVV10's value.", "zero_point_term_to_add_eV": {"r²SCAN+rVV10": -0.05}}, {"quantity": "adsorption energy", "definition": "The energy of intermediate 1 less that of the reactants apart. It's negative where the gas binds. That state is a chemically bound adduct, with B166–F162 formed. Only places near the reacting sites were searched.", "eV": {"r²SCAN+rVV10": -0.95, "HSE06-D3(BJ)": -0.83, "rev-vdW-DF2": -0.57, "RPBE": 0.72, "ωB97M-V": -0.94}, "agreement": "The slab's 4 methods with dispersion agree on the sign, and span 0.38 eV, or 40% of r²SCAN+rVV10's value. RPBE, without dispersion, has the opposite sign to r²SCAN+rVV10.", "zero_point_term_to_add_eV": {"r²SCAN+rVV10": 0.07}}, {"quantity": "reaction energy", "definition": "The energy of the products apart less that of the reactants apart. It's negative where the step releases energy. The surface after was relaxed from this path's end, and may not be in its lowest form.", "eV": {"r²SCAN+rVV10": -0.34, "HSE06-D3(BJ)": -0.36, "rev-vdW-DF2": -0.27, "RPBE": -0.18, "ωB97M-V": -0.36}, "agreement": "The slab's 4 methods with dispersion agree on the sign, and span 0.09 eV, or 26% of r²SCAN+rVV10's value. RPBE, without dispersion, has the same sign as r²SCAN+rVV10.", "zero_point_term_to_add_eV": {"r²SCAN+rVV10": 0.02}}, {"quantity": "reaction energy before anything leaves", "definition": "The energy of the path's end less that of the reactants apart.", "eV": {"r²SCAN+rVV10": -0.73, "HSE06-D3(BJ)": -0.7, "rev-vdW-DF2": -0.48, "RPBE": 0.21, "ωB97M-V": -0.72}, "agreement": "The slab's 4 methods with dispersion agree on the sign, and span 0.25 eV, or 34% of r²SCAN+rVV10's value. RPBE, without dispersion, has the opposite sign to r²SCAN+rVV10.", "zero_point_term_to_add_eV": {"r²SCAN+rVV10": 0.05}}, {"quantity": "desorption energy of what leaves", "definition": "The energy of the products apart less that of the path's end. It includes the surface's relaxation afterwards, and no barrier to it was searched for.", "eV": {"r²SCAN+rVV10": 0.39, "HSE06-D3(BJ)": 0.34, "rev-vdW-DF2": 0.21, "RPBE": -0.39, "ωB97M-V": 0.36}, "agreement": "The slab's 4 methods with dispersion agree on the sign, and span 0.18 eV, or 46% of r²SCAN+rVV10's value. RPBE, without dispersion, has the opposite sign to r²SCAN+rVV10.", "zero_point_term_to_add_eV": {"r²SCAN+rVV10": -0.03}}, {"quantity": "reaction energy once the surface has settled", "definition": "The same equation's energy, with the surface after in the lowest form that a separate search found for the ligand on that atom. It was relaxed by DFT, at a cutoff of 570 eV throughout, and no path to it was calculated. This record's doubts don't cover that form. It counts from the lower form of the starting surface, and not from the path's own. Any moves count from a rebuilt surface, 0.09 eV below the prepared one in r²SCAN+rVV10, in which the Hf atom has 6 F as neighbours. r²SCAN+rVV10 chose those forms, and in rev-vdW-DF2, RPBE and HSE06-D3(BJ) the path's own starting surface is lower, and in rev-vdW-DF2 and RPBE the path's own product is lower.", "eV": {"r²SCAN+rVV10": -0.38, "rev-vdW-DF2": -0.31, "RPBE": -0.25, "HSE06-D3(BJ)": -0.4, "ωB97M-V": -0.39}, "agreement": "The slab's 4 methods with dispersion agree on the sign, and span 0.09 eV, or 24% of r²SCAN+rVV10's value. RPBE, without dispersion, has the same sign as r²SCAN+rVV10."}, {"quantity": "energy of the deepest bound state that a separate search found", "definition": "From the reactants apart. The potential proposed it, and DFT relaxed it. The way into it wasn't calculated. In it the exchange is done, and the molecule that is to leave is still adsorbed. It has the bonds Hf24–Cl167 2.74, Hf161–Cl168 2.30, Hf161–Cl169 2.67, F162–B166 1.43, F165–B166 1.32, B166–Cl167 1.89 and B166–Cl169 1.91 Å.", "eV": {"r²SCAN+rVV10": -1.24, "HSE06-D3(BJ)": -1.12, "rev-vdW-DF2": -0.86, "RPBE": 0.24, "ωB97M-V": -1.25}, "agreement": "The slab's 4 methods with dispersion agree on the sign, and span 0.39 eV, or 31% of r²SCAN+rVV10's value. RPBE, without dispersion, has the opposite sign to r²SCAN+rVV10."}, {"quantity": "rise from that state", "definition": "The energy of the leaving gas and the surface after the step, less that state's. It is the leaving molecule's desorption (with any later settling of the surface), after the exchange, from the most strongly bound state that a separate search found. It matters only if the molecule reaches that state. The other values count from the path's own states.", "eV": {"r²SCAN+rVV10": 0.9, "HSE06-D3(BJ)": 0.76, "rev-vdW-DF2": 0.59, "RPBE": -0.42, "ωB97M-V": 0.88}, "agreement": "The slab's 4 methods with dispersion span 0.31 eV, or 34% of r²SCAN+rVV10's value. RPBE, without dispersion, has the opposite sign to r²SCAN+rVV10."}], "rate_constants": {"about": "log₁₀ of rates in s⁻¹ over one saddle at one site, by harmonic transition-state theory. Each takes its method's energies, and r²SCAN+rVV10's quantum vibrations of the atoms that the zero-point terms cover, with those under 50 cm⁻¹ raised to that. The spread is that of the methods with dispersion. It isn't the whole error, since tunnelling, other paths, anharmonic motion and the other atoms' entropy are left out. None is given where a barrier is too low for the theory, or from a molecule that the method binds by under 3kT. They haven't been checked against measurements, and aren't rates of growth or etching.", "tables": [{"of": "From the gas over saddle 1. It's for a free site and an ideal gas at 1 Torr, and holds while adsorbed molecules mostly desorb again. None is given where they would mostly fill the site.", "rates": [{"celsius": 150, "log10_per_second": {"r²SCAN+rVV10": 4.5, "HSE06-D3(BJ)": 4.2, "rev-vdW-DF2": 2.3, "RPBE": -6.2, "ωB97M-V": 4.2}, "spread_in_decades": 2.2}, {"celsius": 250, "log10_per_second": {"r²SCAN+rVV10": 3.8, "HSE06-D3(BJ)": 3.5, "rev-vdW-DF2": 2.0, "RPBE": -4.8, "ωB97M-V": 3.5}, "spread_in_decades": 1.8}, {"celsius": 350, "log10_per_second": {"r²SCAN+rVV10": 3.3, "HSE06-D3(BJ)": 3.1, "rev-vdW-DF2": 1.8, "RPBE": -3.9, "ωB97M-V": 3.1}, "spread_in_decades": 1.5}]}, {"of": "From intermediate 1 over saddle 2. The molecule can desorb instead, so this doesn't rank gases by how readily they react. Another stretch of the step rises by more than this barrier, so the whole step can be slower.", "rates": [{"celsius": 150, "log10_per_second": {"r²SCAN+rVV10": 10.1, "HSE06-D3(BJ)": 11.2, "rev-vdW-DF2": 11.6, "RPBE": null, "ωB97M-V": 9.9}, "spread_in_decades": 1.7}, {"celsius": 250, "log10_per_second": {"r²SCAN+rVV10": 10.8, "HSE06-D3(BJ)": 11.7, "rev-vdW-DF2": 12.1, "RPBE": null, "ωB97M-V": 10.6}, "spread_in_decades": 1.5}, {"celsius": 350, "log10_per_second": {"r²SCAN+rVV10": 11.3, "HSE06-D3(BJ)": 12.1, "rev-vdW-DF2": null, "RPBE": null, "ωB97M-V": 11.2}}]}, {"of": "Backwards from intermediate 1 over saddle 1. The molecule can desorb instead, so this doesn't rank gases by how readily they react.", "rates": [{"celsius": 150, "log10_per_second": {"r²SCAN+rVV10": 7.5, "HSE06-D3(BJ)": 8.6, "rev-vdW-DF2": 9.8, "RPBE": null, "ωB97M-V": 7.3}, "spread_in_decades": 2.5}, {"celsius": 250, "log10_per_second": {"r²SCAN+rVV10": 8.7, "HSE06-D3(BJ)": 9.7, "rev-vdW-DF2": 10.6, "RPBE": null, "ωB97M-V": 8.6}, "spread_in_decades": 2.0}, {"celsius": 350, "log10_per_second": {"r²SCAN+rVV10": 9.6, "HSE06-D3(BJ)": 10.4, "rev-vdW-DF2": 11.2, "RPBE": null, "ωB97M-V": 9.5}, "spread_in_decades": 1.7}]}]}, "states": {"about": "All of these are r²SCAN+rVV10's, unless a key names another method. An atom's number is its place in the cell, and a bonded neighbour is any atom within about 1.3 times the sum of the covalent radii, which at a saddle can be a mere contact. Energies count from the surface before the step, with any arriving gas far away. An imaginary wavenumber is from DFT's curvature along a direction that the optimiser's model gave, so its size is a lower limit. Stiff vibrations are the harmonic ones above 1300 cm⁻¹, of the atoms around the reacting bonds alone. A slab's gap and edges are those of the whole thin slab at its k-points, surface states and underside included, so they aren't the material's own. Where a molecule has no bound empty level, its LUMO is a state of its box. The dipole is the whole cell's, and is positive where its positive end is on top.", "in_order": [{"state": "the surface before the step", "is": "a minimum", "lengths_Å": {"F162–Hf161": 1.88}, "bonded_neighbours_Å": {"Hf161": "F165 1.87, F162 1.88, F163 2.07, F150 2.08, F164 2.13, F144 2.15", "F162": "Hf161 1.88"}, "bader_charges_e": {"Hf161": 2.89, "F162": -0.68}, "gap_eV": {"r²SCAN+rVV10": 5.67, "HSE06-D3(BJ)": 7.23}, "band_edges_from_the_vacuum_eV": {"r²SCAN+rVV10": {"highest_filled": -10.51, "lowest_empty": -4.85}, "HSE06-D3(BJ)": {"highest_filled": -11.68, "lowest_empty": -4.45}}, "dipole_e_Å": -0.05}, {"state": "the arriving gas", "is": "a molecule of BCl₃", "lengths_Å": {"B166–Cl169": 1.74}, "bonded_neighbours_Å": {"B166": "Cl167 1.74, Cl168 1.74, Cl169 1.74", "Cl169": "B166 1.74"}, "bader_charges_e": {"B166": 2.12, "Cl169": -0.71}, "homo_lumo_gap_eV": {"r²SCAN+rVV10": 5.6, "HSE06-D3(BJ)": 6.52}}, {"state": "the path's start", "is": "a minimum", "energy_eV": -0.44, "lengths_Å": {"Cl169–Hf161": 2.91, "B166–F162": 2.74, "B166–Cl169": 1.79, "F162–Hf161": 1.9}, "bonded_neighbours_Å": {"Hf161": "F165 1.88, F162 1.90, F150 2.05, F144 2.12, F163 2.13, F164 2.21, Cl169 2.91", "F162": "Hf161 1.90", "B166": "Cl167 1.72, Cl168 1.73, Cl169 1.79", "Cl169": "B166 1.79, Hf161 2.91"}, "bader_charges_e": {"Hf161": 2.87, "F162": -0.7, "B166": 2.13, "Cl169": -0.68, "sum over the atoms from the gas": 0.08}, "gap_eV": {"r²SCAN+rVV10": 4.09, "HSE06-D3(BJ)": 5.19}, "dipole_e_Å": 0.22}, {"state": "saddle 1", "is": "a saddle", "energy_eV": -0.39, "lengths_Å": {"Cl169–Hf161": 2.74, "B166–F162": 2.11, "B166–Cl169": 1.83, "F162–Hf161": 1.96}, "angles_deg": {"B166–Cl169–Hf161": 90, "F162–Hf161–Cl169": 71, "Cl169–B166–F162": 91, "Hf161–F162–B166": 108}, "imaginary_wavenumber_per_cm": 160, "bonded_neighbours_Å": {"Hf161": "F165 1.87, F162 1.96, F150 2.04, F144 2.10, F163 2.13, F164 2.20, Cl169 2.74", "F162": "Hf161 1.96", "B166": "Cl167 1.73, Cl168 1.75, Cl169 1.83", "Cl169": "B166 1.83, Hf161 2.74"}, "bader_charges_e": {"Hf161": 2.87, "F162": -0.71, "B166": 2.13, "Cl169": -0.67}, "gap_eV": {"r²SCAN+rVV10": 3.91, "HSE06-D3(BJ)": 5.01}, "dipole_e_Å": 0.14}, {"state": "intermediate 1", "is": "a minimum", "energy_eV": -0.95, "lengths_Å": {"Cl169–Hf161": 2.63, "B166–F162": 1.43, "B166–Cl169": 1.9, "F162–Hf161": 2.24}, "bonded_neighbours_Å": {"Hf161": "F165 1.88, F150 2.01, F163 2.04, F164 2.06, F144 2.09, F162 2.24, Cl169 2.63", "F162": "B166 1.43, Hf161 2.24", "B166": "F162 1.43, Cl167 1.76, Cl169 1.90, Cl168 1.91", "Cl169": "B166 1.90, Hf161 2.63"}, "bader_charges_e": {"Hf161": 2.87, "F162": -0.83, "B166": 2.18, "Cl169": -0.64}, "gap_eV": {"r²SCAN+rVV10": 4.25, "HSE06-D3(BJ)": 5.35}, "dipole_e_Å": 0.27, "other_bonds_since_the_reactants": "Hf29–Cl168 formed"}, {"state": "saddle 2", "is": "a saddle", "energy_eV": -0.64, "lengths_Å": {"Cl169–Hf161": 2.43, "B166–F162": 1.4, "B166–Cl169": 2.43, "F162–Hf161": 2.28}, "angles_deg": {"B166–Cl169–Hf161": 81, "F162–Hf161–Cl169": 73, "Cl169–B166–F162": 89, "Hf161–F162–B166": 117}, "imaginary_wavenumber_per_cm": 121, "bonded_neighbours_Å": {"Hf161": "F165 1.87, F150 2.03, F144 2.09, F163 2.12, F164 2.17, F162 2.28, Cl169 2.43", "F162": "B166 1.40, Hf161 2.28", "B166": "F162 1.40, Cl167 1.73, Cl168 1.76", "Cl169": "Hf161 2.43"}, "bader_charges_e": {"Hf161": 2.84, "F162": -0.85, "B166": 2.21, "Cl169": -0.59}, "gap_eV": {"r²SCAN+rVV10": 3.83, "HSE06-D3(BJ)": 4.91}, "dipole_e_Å": 0.05}, {"state": "the path's end", "is": "a minimum", "energy_eV": -0.73, "lengths_Å": {"Cl169–Hf161": 2.34, "B166–F162": 1.35, "B166–Cl169": 3.47, "F162–Hf161": 2.43}, "bonded_neighbours_Å": {"Hf161": "F165 1.88, F150 2.06, F144 2.10, F163 2.14, F164 2.19, F162 2.43, Cl169 2.34", "F162": "B166 1.35, Hf161 2.43", "B166": "F162 1.35, Cl167 1.72, Cl168 1.73", "Cl169": "Hf161 2.34"}, "bader_charges_e": {"Hf161": 2.81, "F162": -0.85, "B166": 2.27, "Cl169": -0.61}, "gap_eV": {"r²SCAN+rVV10": 3.9, "HSE06-D3(BJ)": 4.99}, "dipole_e_Å": 0.21}, {"state": "the surface after the step", "is": "a minimum", "lengths_Å": {"Cl169–Hf161": 2.31}, "bonded_neighbours_Å": {"Hf161": "F165 1.88, F163 2.07, F150 2.08, F164 2.14, F144 2.14, Cl169 2.31", "Cl169": "Hf161 2.31"}, "bader_charges_e": {"Hf161": 2.8, "Cl169": -0.59}, "gap_eV": {"r²SCAN+rVV10": 4.03, "HSE06-D3(BJ)": 5.13}, "band_edges_from_the_vacuum_eV": {"r²SCAN+rVV10": {"highest_filled": -8.87, "lowest_empty": -4.84}, "HSE06-D3(BJ)": {"highest_filled": -9.55, "lowest_empty": -4.43}}, "dipole_e_Å": -0.05}, {"state": "the leaving gas", "is": "a molecule of BCl₂F", "lengths_Å": {"B166–F162": 1.31}, "stiff_vibrations_per_cm": [1322], "bonded_neighbours_Å": {"F162": "B166 1.31", "B166": "F162 1.31, Cl168 1.74, Cl167 1.74"}, "bader_charges_e": {"F162": -0.84, "B166": 2.27}, "homo_lumo_gap_eV": {"r²SCAN+rVV10": 6.59, "HSE06-D3(BJ)": 7.53}}]}, "structures": {"about": "Positions in Å of the reacting groups and the atoms that hold them, with the vacuum along +z. The minima and saddles are r²SCAN+rVV10's. The slab is periodic in its plane, so two bonded atoms may be printed a cell apart.", "the path's start": "F144 3.38 0.72 18.61; F150 2.28 -2.44 18.48; Hf161 2.96 -1.00 19.77; F162 4.27 -0.25 20.94; F163 1.12 -0.16 19.12; F164 4.79 -1.56 18.66; F165 1.86 -1.48 21.21; B166 5.62 -2.52 21.69; Cl167 5.53 -2.14 23.37; Cl168 7.05 -2.23 20.76; Cl169 4.24 -3.35 20.92", "saddle 1": "F144 3.44 0.80 18.79; F150 2.30 -2.51 18.60; Hf161 3.00 -1.00 19.77; F162 4.46 -0.40 20.93; F163 1.21 -0.25 18.91; F164 4.79 -1.55 18.61; F165 1.87 -1.13 21.26; B166 5.43 -2.11 21.68; Cl167 5.32 -1.76 23.37; Cl168 6.94 -2.00 20.81; Cl169 4.15 -3.20 20.96", "saddle 2": "F144 3.50 0.78 18.77; F150 2.25 -2.51 18.63; Hf161 3.02 -1.00 19.74; F162 4.85 -0.15 20.79; F163 1.22 -0.32 18.84; F164 4.79 -1.52 18.61; F165 2.16 -0.27 21.24; B166 5.61 -1.05 21.55; Cl167 5.57 -0.83 23.27; Cl168 7.03 -1.69 20.73; Cl169 3.92 -2.76 21.16", "the path's end": "F144 3.48 0.70 18.55; F150 2.24 -2.36 18.46; Hf161 3.01 -0.96 19.75; F162 5.01 0.12 20.60; F163 1.09 -0.30 19.07; F164 4.83 -1.57 18.68; F165 2.43 0.14 21.15; B166 6.10 -0.25 21.32; Cl167 6.12 0.13 22.99; Cl168 7.39 -1.05 20.49; Cl169 3.59 -2.66 21.25", "the deeper bound state": "Hf24 2.98 2.70 17.82; F144 3.31 0.74 18.54; F150 2.29 -2.19 18.28; Hf161 2.95 -0.95 19.68; F162 4.63 0.20 20.65; F163 1.02 -0.36 19.26; F164 4.78 -1.55 18.79; F165 4.70 1.55 22.50; B166 4.12 1.35 21.34; Cl167 4.25 2.88 20.24; Cl168 2.93 -2.49 21.39; Cl169 2.26 0.90 21.48"}, "run_times": ["search for a molecule's low forms with the learned potential OrbMol-v2, 2 runs (4 atoms): 10 to 11 s each on 8 vCPUs (AMD EPYC).", "search for the step's paths with the learned potential PET-MAD and D3(BJ) (169 atoms): 10,978 s on 16 vCPUs (AMD EPYC).", "r²SCAN+rVV10 relaxation, with the learned potential PET-MAD choosing the steps, 19 runs (165 to 169 atoms): 58 to 350 s each on 16 vCPUs (AMD EPYC, AMD EPYC 9755, Intel Xeon, Intel Xeon 6975P-C).", "r²SCAN+rVV10 single point, with a search for lower electronic states, 29 runs (165 to 169 atoms): 148 to 678 s each on 16 vCPUs (AMD EPYC, AMD EPYC 9755, Intel Xeon, Intel Xeon 6975P-C).", "r²SCAN+rVV10 relaxation of a molecule in the DFT code, with the learned potential PET-MAD choosing the steps, 3 runs (4 atoms): 17 to 31 s each on 8 vCPUs (AMD EPYC, Intel Xeon).", "r²SCAN+rVV10 single point of a molecule in the DFT code, with a search for lower electronic states, 5 runs (4 atoms): 17 to 38 s each on 8 vCPUs (AMD EPYC).", "r²SCAN+rVV10 search for saddles and their ends in the DFT code, with the learned potential PET-MAD choosing the steps, 4 runs (169 atoms): 788 to 1,612 s each on 16 vCPUs (AMD EPYC, Intel Xeon 6975P-C).", "rev-vdW-DF2 single point of a molecule in the DFT code, with a search for lower electronic states, 4 runs (4 atoms): 12 to 36 s each on 8 vCPUs (AMD EPYC).", "RPBE single point of a molecule in the DFT code, with a search for lower electronic states, 4 runs (4 atoms): 7 to 18 s each on 8 vCPUs (AMD EPYC).", "HSE06-D3(BJ) single point of a molecule in the DFT code, with a search for lower electronic states, 4 runs (4 atoms): 13 to 36 s each on 8 vCPUs (AMD EPYC).", "ωB97M-V single point of a molecule in the DFT code, with a search for lower electronic states, 4 runs (4 atoms): 33 to 93 s each on 8 vCPUs (AMD EPYC).", "rev-vdW-DF2 single point, with a search for lower electronic states, 4 runs (165 to 169 atoms): 81 to 256 s each on 16 vCPUs (AMD EPYC, AMD EPYC 9755, Intel Xeon).", "RPBE single point, with a search for lower electronic states, 4 runs (165 to 169 atoms): 59 to 253 s each on 16 vCPUs (AMD EPYC, AMD EPYC 9755, Intel Xeon).", "HSE06-D3(BJ) single point, with a search for lower electronic states (165 atoms): 21 s on one H200.", "ωB97M-V single point, with a search for lower electronic states (165 atoms): 65 s on one H200.", "rev-vdW-DF2 single points on 5 structures in the DFT code, with a search for lower electronic states (169 atoms): 639 s on 16 vCPUs (Intel Xeon).", "RPBE single points on 5 structures in the DFT code, with a search for lower electronic states (169 atoms): 910 s on 16 vCPUs (Intel Xeon).", "HSE06-D3(BJ) single points on 5 structures in the DFT code, with a search for lower electronic states (169 atoms): 5,063 s on 16 vCPUs (AMD EPYC).", "a run of the DFT code that needed more memory (165 atoms): 6,207 s on 16 vCPUs (Intel Xeon).", "ωB97M-V single points on 5 structures in the DFT code, with a search for lower electronic states (169 atoms): 17,771 s on 32 vCPUs (AMD EPYC 9755).", "r²SCAN+rVV10 force constants by finite differences in the DFT code, 12 runs (165 to 169 atoms): 540 to 5,482 s each on 16 vCPUs (AMD EPYC, AMD EPYC 9755, Intel Xeon, Intel Xeon 6975P-C, Intel Xeon Platinum 8488C).", "r²SCAN+rVV10 force constants by finite differences in the DFT code, 2 runs (4 atoms): 57 to 62 s each on 8 vCPUs (AMD EPYC).", "search for bound states with the learned potential PET-MAD and D3(BJ), 2 runs (169 atoms): 332 to 570 s each on 16 vCPUs (AMD EPYC, Intel Xeon).", "HSE06-D3(BJ) single point, with a search for lower electronic states, 3 runs (165 to 169 atoms): 26 to 28 s each on one H100.", "ωB97M-V single point, with a search for lower electronic states, 3 runs (165 to 169 atoms): 86 to 101 s each on one H100.", "rev-vdW-DF2 single points on 6 structures in the DFT code, with a search for lower electronic states (169 atoms): 1,092 s on 16 vCPUs (AMD EPYC 9755).", "RPBE single points on 6 structures in the DFT code, with a search for lower electronic states (169 atoms): 604 s on 16 vCPUs (Intel Xeon 6975P-C).", "HSE06-D3(BJ) single points on 6 structures in the DFT code, with a search for lower electronic states (169 atoms): 175 s on one H100.", "ωB97M-V single points on 6 structures in the DFT code, with a search for lower electronic states (169 atoms): 470 s on one H100.", "search for low forms with the learned potential PET-MAD and D3(BJ), 3 runs (160 to 165 atoms): 2,522 to 6,063 s each on 16 vCPUs (AMD EPYC).", "search for low forms with the learned potential PET-MAD and D3(BJ) (165 atoms): 3,298 s on 32 vCPUs (AMD EPYC).", "r²SCAN+rVV10 relaxation of a molecule in the DFT code, with the learned potential OrbMol-v2 choosing the steps, 2 runs (4 atoms): 14 to 22 s each on 16 vCPUs (AMD EPYC)."]}